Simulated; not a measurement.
{"formula": "YScPdCu", "space_group": "F-43m", "property": "optical response and colour of a metal", "method": {"name": "r²SCAN", "program": "dft", "known_error": "In our tests on 21 metals, its reflectance near 633 nm missed the measured one by 4 percentage points in the median, but by 19 to 28 in copper, TiN and AuAl₂, and in an earlier test by 38 in VN."}, "notes": ["The spectrum is that of independent particles, without local fields or spin–orbit coupling. The free electrons' damping isn't calculated, but taken as 0.1 eV. The transitions between bands are smeared by 0.1 eV, and their lifetimes, which would smooth peaks and dips, are left out.", "A reflectance is a flat surface's at normal incidence, and the colour is that of its mirror reflection in daylight. They and ε are means over polarisations. The film is free-standing and has that mean ε, and the sunlight is AM1.5G. The sphere is far smaller than the wavelength, and a value for a range is a mean over photon energy. The dip is the lowest clear local minimum from 390 to 750 nm, and its place is only rough.", "r²SCAN puts the filled d bands of Cu too high, so any transitions from them begin too low, in a true metal by some tenths of an eV.", "The lowest plasmon is taken as the first energy at which ε₁ rises through zero with an ε₂ under 2, or under 5 if that zero is sharp. The strongest peak of energy loss can lie far higher. Over 8 eV ε₁ often grazes zero, so the plasmon can be many eV wide, and another zero could have counted. Its energy hasn't been tested against measurement."], "values": {"unscreened_plasma_energy_of_free_electrons_eV": 5.56, "lowest_plasmon_eV": 11.91, "interband_onset_eV": null, "reflectance_percent": {"450 nm": 27, "550 nm": 50, "633 nm": 57, "650 nm": 58}, "permittivity_at_633_nm": {"ε1": -5.5, "ε2": 8.8}, "dip_in_reflectance": {"wavelength_nm": 410, "reflectance_percent": 20}, "interband_ε2": {"0.5 eV": 41, "0.75 eV": 19, "1 eV": 12, "1.25 eV": 7.0, "1.5 eV": 7.4, "2 eV": 8.1, "3 eV": 3.9, "5 eV": 7.3}, "plasmonic_quality_−ε1/ε2_at_633_nm": 0.62, "colour_CIELAB": {"L*": 76, "a*": -1, "b*": 26, "C*": 26}, "sunlight_absorbed_by_an_opaque_piece_percent": 39, "daylight_through_a_10_nm_film_percent": 51, "absorption_of_a_small_sphere_in_water_um2_per_um3": {"400 to 700 nm": 32, "700 to 1350 nm": 8.3}, "mean_interband_ε2_from_800_to_2500_nm": 14}, "structure": {"cell": {"a": 6.765}, "sites": [["Y", "4a", 0, 0, 0], ["Sc", "4b", 0.5, 0.5, 0.5], ["Pd", "4c", 0.25, 0.25, 0.25], ["Cu", "4d", 0.75, 0.75, 0.75]], "relaxed_in": "r²SCAN", "starting_structure": "a calculated one from the Alexandria database"}, "ground_state": {"method": "r²SCAN", "program": "dft", "energy_above_hull_meV_per_atom": 56, "magnetic_order": "none"}, "notes_on_the_results": {"notes": ["The mean ε₁ first rises through zero at 2.66 eV, but with an ε₂ of 4.8 that is too damped to count as a plasmon. With such a loss a zero counts only if its width is under a fifth of its energy, and this one's width is 1.41 eV. The lowest zero that is sharp, or has little loss, is the plasmon at 11.91 eV.", "Up to 8 eV, the mean ε₂ of the transitions between bands has local peaks of 10 at 1.7 eV, 13 at 4.5 eV and 9.3 at 5.4 eV. It is already over 1 at 0.3 eV, the lowest energy that is looked at, so no onset is given. A clear window, in which it stays under 1 just above the plasmon, is looked for only where the plasmon lies under 5 eV.", "Between 0.5 and 5 eV, a small sphere of it in water absorbs with its most prominent peak at 2.44 eV, where its cross-section for each volume is 45 μm² per μm³ and ε is −1.9 + 5.3i. By 5 eV that cross-section has risen further, to 63. The sphere's plasmon needs ε₁ near −3.5 and a small ε₂."]}, "run_times": {"this_property": ["r²SCAN single point with independent-particle optics (4 atoms, 9×9×9 k-mesh, 70 bands, k·p interpolation between the k-points): 38 s on 4 vCPUs (Intel Xeon)."]}}